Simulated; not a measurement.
{"formula": "Sr2InGaS5", "space_group": "Cmc2_1", "property": "refractive index and optical absorption", "method": {"name": "r²SCAN by independent particles, moved to HSE06's gap, without excitons, local fields, phonons or spin–orbit coupling", "program": "dft", "known_error": "In our tests on 54 crystals with direct gaps over 1.2 eV, it missed the refractive index measured below the gap by 3% on average, while Abbe numbers were about a quarter too high, and absorption near the edge was often only half the measured."}, "notes": ["The onsets share the error of HSE06's gap. In our tests on 150 semiconductors to which it gave 1 to 4 eV, HSE06 missed the measured gap by 0.3 eV on average, and was up to about 1 eV too narrow in ionic ones.", "Coordinates of k are in the reciprocal axes of the conventional cell.", "The remaining notes are on the crystal's structure and ground state.", "The gap in r²SCAN is typically 20 to 30% too narrow, by our tests."], "structure": {"cell": {"a": 3.868, "b": 18.013, "c": 12.096}, "sites": [["Sr", "4a", 0, 0.1134, 0], ["Sr", "4a", 0, 0.1227, 0.3698], ["In", "4a", 0, 0.2186, 0.6521], ["Ga", "4a", 0, 0.4399, 0.2379], ["S", "4a", 0, 0.0471, 0.6324], ["S", "4a", 0, 0.2854, 0.0081], ["S", "4a", 0, 0.3171, 0.2971], ["S", "4a", 0, 0.3557, 0.6814], ["S", "4a", 0, 0.4979, 0.4005]], "relaxed_in": "r²SCAN", "starting_structure": "a calculated one from the Alexandria database"}, "values": {"refractive_index_at_long_wavelengths": 2.32, "electronic_permittivity": 5.39, "refractive_index_at_589_nm": 2.44, "refractive_index_at_589_nm_by_polarisation": {"along a": 2.47, "along b": 2.39, "along c": 2.44}, "birefringence_at_long_wavelengths": 0.065, "birefringence_at_589_nm": 0.074, "abbe_number": 15, "onset_of_direct_absorption_at_1_per_μm_eV": 3.12, "onset_above_band_gap_eV": 0.28, "onset_of_direct_absorption_at_10_per_μm_eV": 3.77, "direct_absorption_at_589_nm_per_μm": 0, "efficiency_of_an_ideal_solar_cell_0.5_μm_thick_by_direct_absorption_percent": 3.5}, "ground_state": {"method": "r²SCAN", "program": "dft", "energy_above_hull_meV_per_atom": 20, "magnetic_order": "none"}, "notes_on_the_results": {"notes": ["Every transition is moved up by 0.60 eV, which makes the least direct gap 2.93 eV, as in HSE06. The band gap in HSE06 is 2.85 eV, and without phonons nothing is absorbed between the two.", "The transition across r²SCAN's least direct gap, at a point near k = (0, 0.67, 0), is weak: its Kane energy 2|p|²/m is 0.03 eV, as a mean over polarisations (0.08 along a, 0.00 along b and 0.00 along c). The first transition at that point whose mean Kane energy is 1 eV or more lies 1.08 eV higher.", "Some polarisation reaches 1 per μm at 3.05 eV, and at 3.15 eV all of them do, a spread of 0.10 eV. By axis, it is first reached at 3.15 eV along a, 3.12 eV along b and 3.05 eV along c.", "Up to 10 eV, the mean ε₂, smoothed, has a peak of 9.9 at 6.9 eV.", "Sunlight (AM1.5G) offers 2.8 mA/cm² above the band gap of 2.85 eV, of which a film 500 nm thick on a mirror, with no reflection at its front, absorbs 1.5 by direct transitions. With only the radiative loss of a perfect absorber with that gap, a film's efficiency would be 3.5%."]}, "run_times": {"this_property": ["HSE06 single point with band energies (18 atoms, 24 k-points, bands at 4 k-points): 58 s on 16 vCPUs (AMD EPYC).", "r²SCAN single point with independent-particle optics, 2 runs (18 atoms, 81 k-points): 62 s (1 k-point for the optics, 51 empty bands) and 18 min (98 empty bands) on 4 vCPUs (AMD EPYC).", "Together these used 90 vCPU-minutes."]}}